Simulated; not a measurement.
{"formula": "Cs4Pa3O10", "space_group": "I4/mmm", "property": "magnetic ground state among collinear orders", "method": {"name": "r²SCAN", "program": "dft", "known_error": "On compounds of Ce, Yb and the actinides in our tests, it told rightly whether a magnet has a net moment or is an antiferromagnet in 29 of 41, and gave moments to 30 of 43 that have no magnetic order. Its competing phases and elements may have used any of our builds. Put on one zero, their energies agreed within 0.13 meV per atom in nine of ten, but about one magnetic run in fifty ended in another state."}, "notes": ["The values leave out spin–orbit coupling.", "Few compounds of Pa have been made, so a missing competing phase is likelier than usual."], "caution": "Some of these results are doubtful; see the notes after them.", "values": {"magnetic_order": "none", "kind_of_order_is_decided_in_this_method": true, "net_moment_μB_per_formula_unit": 0.0}, "structure": {"cell": {"a": 4.44, "c": 32.779}, "sites": [["Cs", "4e", 0, 0, 0.2919], ["Cs", "4e", 0, 0, 0.4319], ["Pa", "2a", 0, 0, 0], ["Pa", "4e", 0, 0, 0.1354], ["O", "4c", 0, 0.5, 0], ["O", "4e", 0, 0, 0.0663], ["O", "4e", 0, 0, 0.1962], ["O", "8g", 0, 0.5, 0.1353]], "relaxed_in": "r²SCAN", "starting_structure": "a calculated one from the Alexandria database"}, "ground_state": {"method": "r²SCAN", "program": "dft", "energy_above_hull_meV_per_atom": 24}, "notes_on_the_results": {"notes": ["No moments survive from a start with parallel spins.", "By the formula's charges, its anions' p bands have holes, which r²SCAN tends to spread too far. A real crystal would probably trap those, on single anions or between two, and so have a gap.", "Spin–orbit coupling takes the ground state's density of states at the Fermi level from 0.39 to 0.25 per eV per atom."]}}